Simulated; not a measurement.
{"formula": "CaCrFeP2", "space_group": "I-4m2", "property": "magnetic moments under pressure", "method": {"name": "r²SCAN, from cells of slightly less and more volume with the shape and atoms relaxed, at 0 K", "program": "dft", "known_error": "In our tests of r²SCAN on three strongly magnetic metals, the net moment's fall with pressure was within 12% of the measured one in two of them, but three times too small in YFe₂, and in 29 crystals whose d ln m/d ln V was 1 or more, another meta-GGA found no magnetic order in half, and typically differed by a factor of two in the rest."}, "notes": ["The remaining notes are on the crystal's structure and ground state.", "r²SCAN puts the magnetic metals Cr, Fe and Co too low in energy beside many of their compounds, so one that has been made can seem unstable, most of all where that element is among its competing phases.", "r²SCAN can give a metal moments that are too large, or that the real one lacks, and can choose the wrong order."], "structure": {"cell": {"a": 3.928, "c": 10.682}, "sites": [["Ca", "2a", 0, 0, 0], ["Cr", "2c", 0, 0.5, 0.25], ["Fe", "2d", 0, 0.5, 0.75], ["P", "4e", 0, 0, 0.3647]], "relaxed_in": "r²SCAN", "starting_structure": "a calculated one from the Alexandria database"}, "values": {"log_moment_slope_with_log_volume": 1.0, "hydrostatic_bulk_modulus_GPa": 54.1}, "ground_state": {"method": "r²SCAN", "program": "dft", "energy_above_hull_meV_per_atom": 74, "magnetic_order": "antiferromagnetic"}, "notes_on_the_results": {"notes": ["With 2% less and more volume (steps of 0.02 in ln V), and the shape and atoms relaxed, in the same magnetic order, the pressure changes by +1.12 and −1.05 GPa, which is a bulk modulus of 54.1 GPa. Each 1% of volume changes a by 0.17% and c by 0.66%.", "The integral of the spin density's size, which is 1.17 μB per atom, changes by −2.06% when squeezed and by +1.94% when stretched, so d ln m/d ln V is 1.00."]}, "run_times": {"this_property": ["r²SCAN relaxation in a fixed cell, 5 runs (10 atoms, 588 k-points, spin-polarised): from 15 s to 44 s (both of those: 2 steps) on 16 vCPUs, summing to 1.9 min."]}}